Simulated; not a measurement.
{"formula": "SiC", "space_group": "F-43m", "property": "point defect", "of": {"defect": "interstitial Ru"}, "method": {"name": "DD-RSH-CAM supercell at one k-point, with the atoms relaxed from where r²SCAN left them after a search in PBEsol, and corrected for its size, with r²SCAN's changes of energy in a larger supercell of 144 atoms", "program": "VASP 6.6.1, with our DFT code for the band gap and the permittivities, and pydefect 0.10.1 for the correction", "known_error": "Only four levels of V to Ni in semiconductors were checked, which were 0.5 eV from measured ones on average and up to 1.2; those tests had no larger supercell, no relaxation in the hybrid and no 4d or 5d guest. This method failed a later check on impurities of many sorts, though it would have passed without the cases in Ge. It missed 6 of 24 measured levels, and we allowed at most a fifth. With each missed one put at a band edge, it was off by 19% of the gap on average, and a guess of mid-gap by 28%. That leaves out 82 more, which it hadn't settled or hadn't been run for. Of the 17 in hosts other than Ge it missed 3, and was off by 14%, against that guess's 25%."}, "notes": ["Only its likeliest places were calculated, so a lower one may have been missed.", "The remaining notes are on the crystal's structure and ground state.", "The gap in r²SCAN is typically 20 to 30% too narrow, by our tests."], "caution": "Some of these results are doubtful; see the notes after them.", "values": {"stable_charges": null, "transition_levels": null}, "structure": {"cell": {"a": 4.356}, "sites": [["Si", "4a", 0, 0, 0], ["C", "4c", 0.25, 0.25, 0.25]], "relaxed_in": "r²SCAN", "starting_structure": "a measured one from the Crystallography Open Database"}, "ground_state": {"method": "r²SCAN", "program": "our DFT code", "energy_above_hull_meV_per_atom": 0, "magnetic_order": "none"}, "notes_on_the_results": {"notes": ["Charges from +4 to −2 were calculated, in a supercell of 72 atoms whose images lie 9.7 Å apart. There, at one mean-value k-point, away from Γ, VASP relaxed 27 defect structures with PBEsol, and then, with r²SCAN, the best at each charge that the defect held. A relaxation stops, often at its first step in the second functional, once it is predicted to gain under 4 meV more in the first or 8 meV in the second, and that gain is counted. One that runs out of steps may have up to 50 meV left. The size correction (after Kumagai and Oba) uses a static permittivity of 9.8.", "VASP then relaxed the perfect cell and seven of the defect's structures in DD-RSH-CAM, on the same lattice. The perfect cell's atoms hardly moved. The valence-band top is the perfect cell's highest level, moved by r²SCAN's step from its k-point to the true top, and the gap of 2.5 eV is DD-RSH-CAM's by our DFT code. DD-RSH-CAM's share of exact exchange falls from 100% at short range to 15% at long range, which is the inverse of the crystal's electronic permittivity, and is half way between at 0.3 Å.", "With r²SCAN, VASP also relaxed the states that are stable or nearly so in a larger supercell, of 144 atoms whose images lie 12.7 Å apart, and corrected them likewise. That changed their energies by −0.11 eV at +2, −0.09 eV at +1, −0.18 eV at 0, −0.06 eV at −1 and −0.05 eV at −2. DD-RSH-CAM wasn't run in that cell, and its energies at those charges are given the same changes.", "Its levels in DD-RSH-CAM aren't settled, since at a charge of +1 and 0 a carrier has a wide orbital, which in so small a cell gains up to 0.3 eV too much by exchange with itself.", "Counting from the valence-band top, the study from r²SCAN's energies, in HSE06's gap of 2.2 eV, has (+2/+1) at 1.99 eV; (+1/0) not settled; (0/−1) not settled. That puts (+2/+1) 0.24 eV below HSE06's conduction-band bottom. Not all of that study's levels are settled.", "These further numbers aren't settled. By DD-RSH-CAM's own states, at +4, +3, +2, +1, 0, −1 and −2, (+2/+1) lies 0.40 eV below the conduction-band bottom, (+1/0) lies 0.09 eV below the conduction-band bottom and (0/−1) lies 0.05 eV below the conduction-band bottom. The energy of so spread an electron depends on the cell. At its one k-point, the perfect crystal's lowest empty level lies 0.79 eV above the conduction-band bottom, and the electron gains up to 0.31 eV by exchange with itself.", "This defect has settled charges or levels only in r²SCAN, so no other functional confirms them.", "Across a series of dopants between the atoms in this crystal, r²SCAN, HSE06 and DD-RSH-CAM agree on the trend of the levels that all three give as values. Among 9 dopants, 35 pairs of those levels have the same charges and lie at least 5% of the gap apart in some functional, and all three put 35 of these pairs in the same order. That leaves out any level that one of them doesn't settle, on which they may agree less. On whether a dopant can turn positive, negative, both or neither anywhere in the gap, they agree for 9 of the 9 whose stable charges all three give."]}, "run_times": {"this_property": ["Our DFT code, r²SCAN DFPT permittivity and Born charges with their ground state (2 atoms, 432 k-points, further k-points of its own for the field's response): 5 s on 4 vCPUs (Intel Xeon Platinum 8488C).", "Our DFT code, RPA@r²SCAN dielectric matrix at one q-point with its ground state (2 atoms, 16 k-points, 186 empty bands, 150 eV screening cutoff): 2 s on 4 vCPUs (Intel Xeon).", "Our DFT code, DD-RSH-CAM single point (2 atoms, 432 k-points): 3 s on 16 vCPUs (AMD EPYC).", "Our DFT code, DD-RSH-CAM's screened stand-in single point with band energies (2 atoms, 432 k-points, bands at 1 k-point): 5 s on 16 vCPUs (AMD EPYC).", "Our DFT code, r²SCAN single point (2 atoms, 432 k-points): 3 s on 4 vCPUs (AMD EPYC).", "Our DFT code, HSE06 single point with band energies (2 atoms, 432 k-points, bands at 1 k-point): 4 s on 16 vCPUs (AMD EPYC).", "Our DFT code, r²SCAN single point with band energies (2 atoms, 10×10×10 k-mesh, bands at 4 k-points): 3 s on 4 vCPUs (AMD EPYC).", "Our DFT code, r²SCAN DFPT Γ-point phonons, permittivity and Born charges with their ground state (2 atoms, 432 k-points, further k-points of its own for the field's response): 5 s on 4 vCPUs (AMD EPYC).", "pydefect, finite-size charge corrections, 39 runs: 2 to 3 s each on 4 vCPUs, summing to 1.8 min.", "Its runs, timed or not, include those on the perfect crystal, and the semilocal search for the defect's structures."]}}